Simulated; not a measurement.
{"formula": "VPdAu2", "space_group": "P2_1/m", "property": "orbital make-up of the electronic states", "method": {"name": "r²SCAN, with Löwdin's projections of the states", "program": "our DFT code", "known_error": "In our tests on 61 crystals, our DFT code and VASP agreed within 0.05 eV on a centre and 1 point on a share nine times in ten, but another choice of orbitals often changes a share by 10 to 60% of itself, and typically moves a centre by 0.1 eV, or by 0.3 for an early metal's d and 0.7 for a metal's p."}, "notes": ["Our DFT code projects the states on free atoms' orbitals, made orthogonal by Löwdin's method, and our own script averages over energy, so counts and shares are approximate.", "A shell's centre is the mean energy of the middle 80% of its filled states, over all its element's atoms, and its marks are the means around their 10% and 90% points. Its count includes its share of the bonds, so a formally empty shell has one too.", "Energies are from the Fermi level, and states are counted down to −12 eV, or −17 for V 3d. A shell may have gaps between its marks, so its centre is a mean and needn't be a level. Weight in a distant band can pull a mark far out, and the centre too.", "Densities of states are of both spins, and are converged to about 5%, except beside narrow peaks and in dips. Those at the Fermi level are averaged over about 0.1 eV, so beside a steep edge they take in its tail.", "The rest of the states lies in shells that aren't named, such as most elements' outer s, or in no orbital, as between the atoms. Most metals' empty p shells aren't projected on, so their neighbours' counts and shares take in part of that weight.", "These states are calculated without spin–orbit coupling, which would split Au 5d.", "The remaining notes are on the crystal's structure and ground state.", "r²SCAN can give a metal moments that are too large, or that the real one lacks, and can choose the wrong order."], "caution": "The crystal's structure or ground state is in some doubt; see the notes after the results.", "structure": {"cell": {"a": 5.733, "b": 3.922, "c": 6.361, "beta": 115.46}, "sites": [["V", "2e", 0.195, 0.25, 0.1183], ["Pd", "2e", 0.69, 0.25, 0.1119], ["Au", "2e", 0.4362, 0.25, 0.6271], ["Au", "2e", 0.9433, 0.25, 0.6444]], "relaxed_in": "r²SCAN", "starting_structure": "a calculated one from the Alexandria database"}, "values": {"filled_shells": {"V 3d": {"electrons_per_atom": 3.8, "centre_eV": -1.63, "lower_mark_eV": -4.9, "upper_mark_eV": -0.3}, "Pd 4d": {"electrons_per_atom": 9.3, "centre_eV": -2.96, "lower_mark_eV": -5.2, "upper_mark_eV": -1.4}, "Au 5d": {"electrons_per_atom": 9.7, "centre_eV": -4.73, "lower_mark_eV": -6.4, "upper_mark_eV": -2.5}}, "states_at_the_fermi_level_per_eV_per_atom": 0.5, "mean_states_per_eV_per_atom_in_ranges_from_the_fermi_level": {"−1.5 to 0 eV": 0.77, "−0.3 to 0 eV": 0.58, "0 to 0.3 eV": 0.58, "0 to 1.5 eV": 0.61}, "shares_at_the_fermi_level_percent": {"V 3d": 57, "Pd 4d": 13, "Au 5d": 9, "the rest": 21}, "states_at_the_fermi_level_per_eV_per_atom_of_its_element": {"V 3d": 1.13, "Pd 4d": 0.26, "Au 5d": 0.091}}, "ground_state": {"method": "r²SCAN", "program": "our DFT code", "energy_above_hull_meV_per_atom": 48, "magnetic_order": "antiferromagnetic"}, "notes_on_the_results": {"notes": ["Within 1.5 eV of the Fermi level the density of states, per eV and atom and averaged over about 0.1 eV, is highest (1.19) at −0.60 eV. It stays above half of that from −1.28 to −0.18 eV. Within 1.5 eV of the Fermi level it is lowest (0.50) at the Fermi level.", "The remaining notes are on the crystal's structure and ground state.", "In its magnetic order, a distortion strains the crystal by up to 0.4%, which is averaged out in the structure that is given."]}, "run_times": {"this_property": ["Our DFT code, r²SCAN single point with density of states (16 atoms, 210 k-points, 1,404-point k-mesh for the density of states, spin-polarised): 3.8 min on 16 vCPUs (AMD EPYC)."]}}